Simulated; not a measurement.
{"property": "binding energies and charge levels of a defect pair", "host": "zinc-blende ZnTe", "formula": "ZnTe", "space_group": "F-43m", "defect": "N on a site of Te next to a vacancy of Te", "symbol": "N_Te–v_Te", "method": "The defects' values and the gaps are calculated by DFT, and not measured. The main ones are the hybrid HSE06's, with r²SCAN's beside them where those were obtained. The program is the DFT code (and for some runs version 0.2.0), a plane-wave PAW code, at 420 eV, with one mean-value k-point in each supercell. In every functional the cell is held at r²SCAN's lattice, and the host's sites and the distances between them are r²SCAN's. At each charge r²SCAN relaxed many starts in the small cell (sites, bonds made or broken, spins and random moves), and the best of those in the main cell. HSE06 then relaxed the best few at the charges that might be stable, with further starts where a carrier might settle on one atom. Charged cells have Kumagai and Oba's correction (Phys. Rev. B 89, 195205), by our own code, with the static permittivity. Band edges are the perfect crystal's in the same functional, a hybrid's from a coarse mesh plus r²SCAN's change to a fine one, and they aren't shifted to the measured gap. As a check of the size, r²SCAN's lowest structures were relaxed again in the large cell. There is no spin–orbit coupling, dispersion term or vibrational energy. Each run's spin is collinear and fixed. Open shells with no net spin were tried only on dangling bonds in a covalent crystal, or where some moments had turned over by themselves. Holes on separate anions were mostly tried only with parallel spins, so their net spin is undecided.", "known_error": "Against 60 measured levels of pairs, most of them in Si and none a deep one in an oxide, this method's HSE06 missed by 0.09 eV on average and by at most 0.42, so close levels or spins may be in the wrong order, and 14 of the 60 came out metastable or at or beyond a band's edge. Against 18 measured binding energies HSE06 missed by 0.21 eV on average and by at most 0.74, nearly always binding too strongly. Other functionals' values weren't checked against measurements. Levels in wide-gap oxides and nitrides are probably less sure, since they move with the share of exact exchange. The large cell moved about 95% of r²SCAN's levels and bindings by 0.09 eV or less, though it tends to move a layered host's further. Searching 61 defects again, with three times the random moves, found a lower state in HSE06 for 5 of them, by 0.2 to 0.5 eV, and at 7 of 183 stable charges.", "definitions": "The two parts are nearest neighbours of their kinds of site, and an interstitial lies beside its partner or on an atom beside it. A binding energy is the separate parts' energy less the pair's, so it's positive where they attract. At a fixed charge the parts share it in the cheapest way that their counted states allow, which may leave a hole (h⁺) or an electron (e⁻) to the crystal. At a given Fermi level each has its own stable charge, and electrons come and go at that level. A neutral defect is the lowest of its neutral state and its charged ones with their carriers given to the crystal, at the band's edge or self-trapped. Each charge has the lowest sites, shape and spin that were found for it, so a level may join states on unlike sites. Levels are thermodynamic. Stable charges, structures and unlabelled values are HSE06's. A level at or just beyond an edge is of a localised state, and may lie inside the real gap, above all where HSE06's is too narrow. Another functional's values are for the same charges, from its own valence band, and may lie outside its own gap. They're left out where no such state was obtained in it, or its lowest isn't counted. A state isn't counted if a carrier has over 30% of its weight spread on the far half of the atoms, so shallow, hydrogen-like levels are missing, and such a donor or acceptor shows as charged across the gap. Nor is one in which the host breaks down at an extreme charge, by joining its anions with more holes than the parts bring or by further atoms leaving their sites, though most that have a milder charge's shape do count, as do most pairs with v_O at +2. Such states weren't searched in full. A state's energy is its cell's less the perfect cell's, with its electrons exchanged at the valence band's top and no reservoir for its atoms. Its nearest atoms are in Å from its middle. An atom's moment is the spin in its share of the cell, which can be a neighbour's dangling bond's. A small v is a vacancy.", "notes_with_values_in_HSE06_unless_they_name_another_method": ["Some of these results are doubtful; see the notes after them."], "band_gap_eV": {"HSE06": 2.24, "r2SCAN": 1.79}, "binding_energies": {"at_fixed_charge": [{"reaction": "N_Te(-1) + v_Te(+2) → N_Te–v_Te(+1)", "binding_eV": {"HSE06": 0.82, "r2SCAN": 0.8, "r2SCAN_in_the_large_cell": 0.78}}, {"reaction": "N_Te(-1) + v_Te(0) → N_Te–v_Te(-1)", "binding_eV": {"HSE06": 0.34, "r2SCAN": 0.34, "r2SCAN_in_the_large_cell": 0.35}}], "by_fermi_level_in_HSE06": [{"fermi_level": "the valence band's top", "reaction": "N_Te(-1) + v_Te(+2) → N_Te–v_Te(+1)", "binding_eV": {"HSE06": 0.82}}, {"fermi_level": "mid-gap", "reaction": "N_Te(-1) + v_Te(0) → N_Te–v_Te(+1) + 2 e⁻", "binding_eV": {"HSE06": 0.71}}, {"fermi_level": "the conduction band's bottom", "reaction": "N_Te(-1) + v_Te(0) → N_Te–v_Te(-1)", "doubt": "Undecided, since in HSE06 it would move by -0.7 eV with the rearranged states that aren't counted.", "binding_eV": {"HSE06": 0.34}}], "between_neutral_defects_in_HSE06": {"binding_eV": {"HSE06": 1.14}, "with_their_carriers_in_the_crystal": ["N_Te(-1)"]}}, "stable_charges_in_HSE06": [1, -1], "charge_transition_levels": [{"transition": "(+1/-1)", "above_valence_band_eV": {"HSE06": 1.31, "r2SCAN": 1.0, "r2SCAN_in_the_large_cell": 0.98}, "below_conduction_band_in_HSE06_eV": 0.93}], "levels_of_metastable_charges_between": [{"transition": "(+1/0)", "above_valence_band_eV": {"HSE06": 1.82, "r2SCAN": 1.48}, "below_conduction_band_in_HSE06_eV": 0.42}, {"transition": "(0/-1)", "above_valence_band_eV": {"HSE06": 0.8, "r2SCAN": 0.51}, "below_conduction_band_in_HSE06_eV": 1.44}], "parts_alone": {"N_Te": {"stable_charges_in_HSE06": [-1], "charge_transition_levels": []}, "v_Te": {"stable_charges_in_HSE06": [2, 0], "charge_transition_levels": [{"transition": "(+2/0)", "above_valence_band_eV": {"HSE06": 1.07, "r2SCAN": 0.77, "r2SCAN_in_the_large_cell": 0.77}, "below_conduction_band_in_HSE06_eV": 1.17}], "levels_of_metastable_charges_between": [{"transition": "(+2/+1)", "above_valence_band_eV": {"HSE06": 1.56, "r2SCAN": 1.24, "r2SCAN_in_the_large_cell": 1.24}, "below_conduction_band_in_HSE06_eV": 0.67}, {"transition": "(+1/0)", "above_valence_band_eV": {"HSE06": 0.57, "r2SCAN": 0.29, "r2SCAN_in_the_large_cell": 0.29}, "below_conduction_band_in_HSE06_eV": 1.67}]}}, "states": [{"method": "HSE06", "charge": 2, "stable_for_fermi_levels_eV": null, "net_spin_μB": 1, "structure": "One N lies 0.50 Å from a 4-fold site of Te, with 3 Zn at 1.95 to 1.99 Å. A 4-fold site of Te is empty, 3.95 Å from the N. Its largest moments, in μB, are 0.88 on N.", "energy_eV": {"HSE06": 13589.546}, "of_which_Kumagai_Oba_correction_eV": 0.147}, {"method": "HSE06", "charge": 1, "stable_for_fermi_levels_eV": [0.0, 1.31], "net_spin_μB": 0, "structure": "One N lies on a 4-fold site of Te, with 4 Zn at 1.93 to 2.01 Å. A 4-fold site of Te is empty, 4.48 Å from the N.", "energy_eV": {"HSE06": 13588.467}, "of_which_Kumagai_Oba_correction_eV": -0.022, "nearest_atoms": ["N 1.58 -0.02 1.58", "Zn 0.65 -1.42 0.65", "Zn 2.72 1.09 0.41", "Zn 0.41 1.09 2.72", "Zn 2.77 -1.13 2.77", "Zn 0.31 1.91 -3.43", "Zn -3.42 1.91 0.31", "Zn -3.48 -1.86 -3.48"]}, {"method": "HSE06", "charge": 0, "stable_for_fermi_levels_eV": null, "net_spin_μB": 1, "structure": "One N lies on a 4-fold site of Te, with 4 Zn at 1.93 to 2.00 Å. A 4-fold site of Te is empty, 4.46 Å from the N. Its largest moments, in μB, are 0.52 on Zn.", "energy_eV": {"HSE06": 13590.282}, "of_which_Kumagai_Oba_correction_eV": 0}, {"method": "HSE06", "charge": -1, "stable_for_fermi_levels_eV": [1.31, 2.24], "net_spin_μB": 0, "structure": "One Zn lies between the sites, with 1 Zn at 2.54 Å and 3 Te at 2.81 to 3.20 Å. One N lies on a 4-fold site of Te, with 4 Zn at 1.93 to 2.00 Å. A 4-fold site of Zn is empty, 1.08 Å from the Zn and 6.77 Å from the N. A 4-fold site of Te is empty, 1.78 Å from the Zn and 4.44 Å from the N. The two empty sites are 2.65 Å apart. Those two atoms are 6.05 Å apart.", "energy_eV": {"HSE06": 13591.081}, "of_which_Kumagai_Oba_correction_eV": 0.212, "nearest_atoms": ["Zn -1.46 -0.17 -0.99", "N 3.09 0.54 2.93", "Zn 2.14 -0.85 1.99", "Zn -1.40 1.61 0.81", "Zn 4.23 1.65 1.75", "Zn 1.85 1.70 3.97", "Zn 4.26 -0.56 4.13", "Te -0.15 -2.24 -3.04", "Te -3.04 -2.37 -0.22", "Te -3.07 0.57 -3.18", "Zn 1.75 2.39 -2.00"], "next_state_found": {"method": "HSE06", "higher_by_eV": {"HSE06": 0.1}, "net_spin_μB": 0, "structure": "One N lies on a 4-fold site of Te, with 4 Zn at 1.93 to 1.99 Å. A 4-fold site of Te is empty, 4.43 Å from the N. Of the host's other atoms, these have drawn together: Zn–Zn from 4.32 to 2.55 Å."}}], "search": {"charges_tried": [-3, -2, -1, 0, 1, 2, 3], "r2SCAN_relaxations_in_the_small_cell": 339, "r2SCAN_relaxations_in_the_main_cell": 49, "HSE06_relaxations": 12}, "host_crystal": {"lattice": "relaxed in r²SCAN", "primitive_cell_Å": ["3.0569 -3.0569 0.0000", "-3.0569 0.0000 -3.0569", "3.0569 3.0569 0.0000"], "atoms_Å": ["Zn 0.0000 0.0000 0.0000", "Te 1.5284 -1.5284 -1.5284"], "static_permittivity_in_r2SCAN_xx_yy_zz": [10.5, 10.5, 10.5], "supercells": {"small": {"atoms": 64, "nearest_image_Å": 12.2}, "main": {"atoms": 216, "nearest_image_Å": 18.3, "matrix": [[-3, -6, -3], [-3, 0, 3], [-3, 0, -3]], "k_point": [0.23, -0.23, -0.25]}, "large": {"atoms": 384, "nearest_image_Å": 24.5}}}, "notes_on_the_results": {"notes_with_values_in_HSE06_unless_they_name_another_method": ["N_Te–v_Te(-1) has more of the host's atoms off their sites than at +1, so its further carriers may be held by the rearranged host as much as by the defect.", "In r²SCAN, at some Fermi levels, the atoms of N_Te–v_Te are lower as another defect of charge -3, which isn't counted. There: One Zn lies 0.59 Å from a 4-fold site of Te, with 2 Zn at 2.35 to 2.39 Å. One Zn lies between the sites, with 1 N at 1.93 Å and 3 Zn at 2.35 to 2.91 Å. One N lies 0.35 Å from a 4-fold site of Te, with 4 Zn at 1.93 to 2.00 Å. A 4-fold site of Zn is empty, 2.96 Å from the Zn, 3.97 Å from the Zn and 5.22 Å from the N. A 4-fold site of Zn is empty, 2.07 Å from the Zn, 1.32 Å from the Zn and 2.99 Å from the N. The two empty sites are 4.32 Å apart.", "N_Te–v_Te(-3) has a state in which atoms of the host have left their sites to take the further electrons, which isn't counted. It would lie under the more positive charges for a Fermi level above 2.05 eV.", "In r²SCAN, at some Fermi levels, the atoms of v_Te are lower as another defect of charge -2, which isn't counted. There: One Zn lies 0.38 Å from a 4-fold site of Te, with 3 Zn at 2.34 to 2.59 Å. One Zn lies between the sites, with 2 Zn at 2.54 to 2.64 Å and 2 Te at 2.64 to 2.71 Å. A 4-fold site of Zn is empty, 2.92 Å from the Zn and 1.24 Å from the Zn. A 4-fold site of Zn is empty, 2.65 Å from the Zn and 4.14 Å from the Zn. The two empty sites are 4.32 Å apart. Those two atoms are 2.54 Å apart.", "v_Te(-2) has a state in which atoms of the host have left their sites to take the further electrons, which isn't counted. It would lie under the more positive charges for a Fermi level above 1.69 eV.", "v_Te(-1) has a state in which atoms of the host have left their sites to take the further electrons, which isn't counted. It would lie under the more positive charges for a Fermi level above 1.90 eV."]}, "run_times": ["search of many r²SCAN relaxations, four at a time, in the small cell, 12 runs (63 to 64 atoms): 1,079 to 3,526 s each on 16 vCPUs (AMD EPYC).", "r²SCAN relaxation, in the main cell, 50 runs: 6 to 42 s each on one H100.", "HSE06 band edges, in the primitive cell (2 atoms): 12 s on 32 vCPUs (AMD EPYC).", "r²SCAN band edges, in the primitive cell, 2 runs (2 atoms): 6 to 27 s each on 32 vCPUs (AMD EPYC).", "HSE06 relaxation, in the main cell, 13 runs: 19 to 229 s each on one H100.", "r²SCAN relaxation, in the large cell, 3 runs: 12 to 23 s each on one H100."]}